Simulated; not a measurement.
{"material": "amorphous Ge₄₂As₂₇Se₃₁", "nominal_atomic_percent": {"As": 27.0, "Ge": 42.0, "Se": 31.0}, "how_its_cells_were_made": "A learned potential (a NEP) cooled 6 melts of about 100 atoms (starting temperature 1200 K) at 0.7 K/ps, under 0.3 GPa, and another, PET-MAD, annealed them. VASP, in r²SCAN+rVV10 without spin, then relaxed each glass's atoms and volume at 0 K. The melts were cooled under a load, which was chosen to bring six trial glasses near their measured densities. So fast a quench leaves more disorder than a real glass has, and the composition may really crystallise or unmix.", "cell": "Number 5 of 6. One cell's values scatter about the glass's.", "atoms_in_the_cell": {"As": 26, "Ge": 41, "Se": 30}, "structure": {"method": "A learned potential's quench, last relaxed in r²SCAN+rVV10 by our DFT code.", "cubic_cell_side_angstrom": 13.502, "positions_angstrom": {"As": [[11.48, 0.55, 10.99], [2.8, 6.28, 7.8], [2.57, 13.26, 9.29], [0.24, 4.94, 2.68], [5.01, 10.32, 9.06], [4.09, 12.01, 10.72], [4.31, 4.03, 1.93], [7.28, 8.17, 2.63], [9.12, 12.17, 1.52], [3.76, 9.3, 4.8], [5.67, 11.68, 7.1], [0.03, 10.69, 11.09], [11.9, 2.86, 11.59], [12.12, 2.81, 0.54], [8.37, 12.61, 3.81], [7.37, 6.08, 1.33], [12.99, 3.98, 6.59], [7.68, 0.13, 0.1], [8.41, 2.77, 5.06], [9.58, 9.1, 13.0], [1.51, 8.67, 4.05], [1.72, 0.78, 12.47], [7.36, 1.33, 3.35], [2.28, 11.16, 0.64], [8.31, 2.22, 1.22], [10.49, 12.86, 5.08]], "Ge": [[8.67, 9.0, 8.17], [0.87, 2.82, 11.45], [0.56, 0.29, 5.88], [0.82, 1.6, 1.08], [13.26, 12.84, 12.23], [13.41, 3.05, 4.35], [4.36, 8.15, 7.08], [2.4, 10.46, 11.74], [3.68, 13.21, 7.08], [11.68, 7.75, 8.41], [12.34, 0.71, 3.92], [1.63, 7.74, 9.33], [0.89, 5.92, 6.31], [3.26, 2.15, 6.45], [1.95, 3.77, 1.35], [11.99, 5.46, 0.25], [7.25, 9.74, 10.27], [4.84, 0.38, 3.55], [0.56, 12.96, 2.41], [1.76, 8.98, 1.63], [5.63, 4.5, 8.37], [8.47, 6.92, 12.79], [9.26, 8.34, 4.41], [5.0, 5.38, 11.35], [7.39, 2.43, 10.51], [10.47, 6.24, 5.48], [7.29, 13.33, 8.03], [5.04, 5.82, 0.38], [4.87, 7.74, 3.3], [1.0, 2.33, 7.67], [0.87, 11.55, 8.99], [11.13, 8.47, 1.39], [1.76, 6.2, 4.06], [4.63, 11.74, 1.05], [8.92, 0.56, 11.43], [4.1, 5.43, 3.91], [10.58, 1.61, 2.1], [12.46, 1.03, 8.76], [7.89, 10.07, 0.98], [9.2, 0.88, 6.53], [6.3, 4.89, 4.91]], "Se": [[2.24, 2.04, 4.25], [6.08, 3.33, 12.27], [12.58, 12.42, 7.58], [8.01, 4.04, 8.93], [5.6, 2.87, 6.28], [13.05, 6.79, 10.07], [8.21, 9.84, 5.95], [4.04, 8.06, 1.0], [8.56, 12.26, 9.81], [5.77, 1.13, 9.35], [2.97, 8.14, 11.25], [2.02, 3.49, 9.51], [5.53, 11.46, 3.21], [10.27, 3.51, 3.73], [10.51, 2.19, 8.01], [10.84, 9.84, 8.97], [2.21, 12.05, 5.57], [6.87, 7.14, 11.0], [4.51, 0.63, 1.11], [10.64, 6.33, 2.25], [12.58, 7.68, 6.14], [10.0, 5.28, 12.09], [1.49, 9.58, 7.81], [10.83, 9.87, 3.3], [6.37, 6.46, 6.85], [1.7, 4.74, 12.65], [12.29, 12.26, 0.79], [13.32, 8.49, 0.29], [9.6, 6.67, 7.93], [6.12, 10.68, 12.95]]}}, "density": {"method": "The volume that VASP's r²SCAN+rVV10 gave after the learned potential's quench.", "known_error": "It was about 4% under the measured density in 32 chalcogenide glasses and films.", "g_per_cm3": 4.92}, "thermal_conductivity": {"method": "Calculated by the harmonic theory of Allen and Feldman, in r²SCAN+rVV10 without spin, by our plane-wave PAW DFT code. That relaxed the cell's atoms again at its volume, to 0.003 eV/Å, and found its force constants by perturbation theory, at 300 eV and Γ. They were interpolated to 4×4×4 wavevectors. The long-ranged forces of the Born charges are left out in this cell, where the filled and empty levels at that k-point, which may be a defect's, lie within 0.5 eV, and the levels there are smeared by 0.05 eV. A mode's diffusivity sums its couplings to the others by the heat flux, and we gave that sum's delta function a Gaussian's standard deviation of 0.49 meV, which is four spacings of the lower half of the modes. The modes have Bose–Einstein statistics, and the structure is frozen at every temperature. Anharmonicity, the long free paths of sound waves, any electrons' heat and a film's interfaces are left out.", "known_error": "It usually reads low, and it failed its check on changes. For about 35 chalcogenide glasses and films at room temperature, it gave a median of about 0.75 of the measured value, and 0.6 to 1.15 for eight in ten. Most bulk selenides read about 0.7, as did Ge₂Sb₂Te₅, the best-measured film, while one laboratory's films and two Te-rich glasses mostly read high. It followed the changes among bulk Ge–Ga–Se glasses, but among like tellurides it did worse than assuming none. Other temperatures are unchecked, and many such glasses soften or crystallise below 600 K.", "at_300_k_w_per_m_k": 0.206, "along_x_y_and_z_at_300_k_w_per_m_k": [0.219, 0.187, 0.213], "by_temperature_w_per_m_k": {"100 K": 0.181, "150 K": 0.196, "200 K": 0.202, "250 K": 0.205, "300 K": 0.206, "400 K": 0.208, "500 K": 0.209, "600 K": 0.209}}, "run_times": ["r²SCAN+rVV10 relaxation, perturbation theory and Allen–Feldman sums in our DFT code (97 atoms): 754 s on 16 vCPUs (AMD EPYC)."]}